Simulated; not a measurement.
{"series": "on α-cristobalite SiO₂(101) with 4.9 single silanols per nm²: TaL₅ binds at O–H and loses L as HL", "what_changes": "the ligand L", "about": "These values are gathered from the members' own records, and the series may have further members that aren't given here. A pair of members is compared in the methods that have both. The methods disagree on it if two put it in opposite orders, each by more than any stated margin, and it's otherwise too close to tell if one is within that margin. Signs are counted likewise. A percentage is null where the mean size is within the margin. Agreement between methods doesn't show that they're right.", "quantities": [{"quantity": "the barrier from the lowest earlier minimum on the surface to the saddle, in eV", "methods_and_checks": [{"for": ["F (monomer)"], "about": "Plane-wave PAW DFT on slabs in VASP 6.6.1, with no zero-point terms. A learned potential proposed the structures, r²SCAN+rVV10 converged them, and any other method is a single point on those. This sort of step missed our check against measurements. Against 4 measured apparent activation energies, of silanes with silica's OH and of water with Al–CH₃, with zero-point terms added, r²SCAN+rVV10 was off by 0.27 eV on average (31% of their mean size), and too low in 2. On the same structures the error was 0.26 eV (30%) in HSE06-D3(BJ), 0.28 eV (33%) in rev-vdW-DF2, 0.48 eV (56%) in RPBE. Of 5 differences over 0.3 eV between those cases, r²SCAN+rVV10 had the right sign in 3, and was off by 0.45 eV (55%) on average. One reference was measured in supercritical CO₂, and one is our slope through two measured rates. No barrier of a metal precursor, or on a nitride, was checked. As a rough test of energies, one molecule's ligand exchanges in r²SCAN+rVV10 released this share of a whole cycle's measured heat, which includes the film's condensation: 72% for Al₂O₃. These checks, and any counts of repeated searches, are from calculations in our DFT code, another code. On our DFT code's structures for 81 cases, VASP's barriers and energies differed from that code's by a mean 0.016 eV in r²SCAN+rVV10 (1.4% of their mean size), by 0.009 eV or less in HSE06-D3(BJ) and RPBE (under 1%), and by 0.031 eV in rev-vdW-DF2 (3%). In the 38 quickest of 64 cases that were repeated whole, r²SCAN+rVV10's values differed by a median 0.013 eV (1%). But three of those searches ended with another path or site, and had values up to fourfold, or 1.5 eV, apart. RPBE has no dispersion term, so can put a state that dispersion binds, as it does a large adsorbed molecule, far too high. The methods' agreement is therefore also counted without it."}, {"for": ["OEt (monomer)", "OMe (monomer)"], "about": "Plane-wave PAW DFT on slabs in VASP 6.6.1, with no zero-point terms. A learned potential proposed the structures, r²SCAN+rVV10 converged them, and any other method is a single point on those. This sort of step missed our check against measurements. Against 4 measured apparent activation energies, of silanes with silica's OH and of water with Al–CH₃, with zero-point terms added, r²SCAN+rVV10 was off by 0.27 eV on average (31% of their mean size), and too low in 2. On the same structures the error was 0.26 eV (30%) in HSE06-D3(BJ), 0.28 eV (33%) in rev-vdW-DF2, 0.48 eV (56%) in RPBE. Of 5 differences over 0.3 eV between those cases, r²SCAN+rVV10 had the right sign in 3, and was off by 0.45 eV (55%) on average. One reference was measured in supercritical CO₂, and one is our slope through two measured rates. No barrier of a metal precursor, or on a nitride, was checked. As a rough test of energies, one molecule's ligand exchanges in r²SCAN+rVV10 released this share of a whole cycle's measured heat, which includes the film's condensation: 72% for Al₂O₃. These checks, and any counts of repeated searches, are from calculations in our DFT code, another code. On our DFT code's structures for 81 cases, VASP's barriers and energies differed from that code's by a mean 0.016 eV in r²SCAN+rVV10 (1.4% of their mean size), by 0.009 eV or less in HSE06-D3(BJ) and RPBE (under 1%), and by 0.031 eV in rev-vdW-DF2 (3%). In the 38 quickest of 64 cases that were repeated whole, r²SCAN+rVV10's values differed by a median 0.013 eV (1%). But three of those searches ended with another path or site, and had values up to fourfold, or 1.5 eV, apart. RPBE has no dispersion term, so can put a state that dispersion binds, as it does a large adsorbed molecule, far too high. The methods' agreement is therefore also counted without it. A value “on a cluster” is a hybrid's on the slab, corrected to the named method on a cluster that is cut from it, and so isn't independent of that hybrid's."}], "members": [{"member": "F (monomer)", "note": "No path was found."}, {"member": "OEt (monomer)", "note": "Its own record lists a doubt. Its largest rise ends at a product far above its lowest.", "r²SCAN+rVV10": 0.01, "HSE06-D3(BJ)": 0.02, "rev-vdW-DF2": 0.0, "RPBE": 0.07, "ωB97M-V on a cluster": 0.06}, {"member": "OMe (monomer)", "r²SCAN+rVV10": 0.02, "HSE06-D3(BJ)": 0.04, "rev-vdW-DF2": 0.0, "RPBE": 0.09, "ωB97M-V on a cluster": 0.08}], "agreement": {"margin": 0.03, "all methods but RPBE and ωB97M-V on a cluster": {"on_each_member's_sign": {"agree": 0, "disagree": 0, "too_close_to_tell": 2}, "on_each_pair's_order": {"agree": 0, "disagree": 0, "too_close_to_tell": 1}}, "all methods": {"on_each_member's_sign": {"agree": 0, "disagree": 0, "too_close_to_tell": 2}, "on_each_pair's_order": {"agree": 0, "disagree": 0, "too_close_to_tell": 1}}, "HSE06-D3(BJ) against r²SCAN+rVV10": {"on_each_member's_sign": {"agree": 0, "disagree": 0, "too_close_to_tell": 2}, "on_each_pair's_order": {"agree": 0, "disagree": 0, "too_close_to_tell": 1}, "mean_difference": 0.015, "mean_absolute_difference_as_percent_of_the_mean_size": null, "mean_absolute_difference_in_changes_between_members_as_percent_of_their_mean_size": null}, "rev-vdW-DF2 against r²SCAN+rVV10": {"on_each_member's_sign": {"agree": 0, "disagree": 0, "too_close_to_tell": 2}, "on_each_pair's_order": {"agree": 0, "disagree": 0, "too_close_to_tell": 1}, "mean_difference": -0.015, "mean_absolute_difference_as_percent_of_the_mean_size": null, "mean_absolute_difference_in_changes_between_members_as_percent_of_their_mean_size": null}, "RPBE against r²SCAN+rVV10": {"on_each_member's_sign": {"agree": 0, "disagree": 0, "too_close_to_tell": 2}, "on_each_pair's_order": {"agree": 0, "disagree": 0, "too_close_to_tell": 1}, "mean_difference": 0.065, "mean_absolute_difference_as_percent_of_the_mean_size": null, "mean_absolute_difference_in_changes_between_members_as_percent_of_their_mean_size": null}, "ωB97M-V on a cluster against r²SCAN+rVV10": {"on_each_member's_sign": {"agree": 0, "disagree": 0, "too_close_to_tell": 2}, "on_each_pair's_order": {"agree": 0, "disagree": 0, "too_close_to_tell": 1}, "mean_difference": 0.055, "mean_absolute_difference_as_percent_of_the_mean_size": null, "mean_absolute_difference_in_changes_between_members_as_percent_of_their_mean_size": null}}}, {"quantity": "the largest rise on the whole way from the reactants to the products, any desorption included, in eV", "methods_and_checks": [{"for": ["F (monomer)"], "about": "Plane-wave PAW DFT on slabs in VASP 6.6.1, with no zero-point terms. A learned potential proposed the structures, r²SCAN+rVV10 converged them, and any other method is a single point on those. This sort of step missed our check against measurements. Against 4 measured apparent activation energies, of silanes with silica's OH and of water with Al–CH₃, with zero-point terms added, r²SCAN+rVV10 was off by 0.27 eV on average (31% of their mean size), and too low in 2. On the same structures the error was 0.26 eV (30%) in HSE06-D3(BJ), 0.28 eV (33%) in rev-vdW-DF2, 0.48 eV (56%) in RPBE. Of 5 differences over 0.3 eV between those cases, r²SCAN+rVV10 had the right sign in 3, and was off by 0.45 eV (55%) on average. One reference was measured in supercritical CO₂, and one is our slope through two measured rates. No barrier of a metal precursor, or on a nitride, was checked. As a rough test of energies, one molecule's ligand exchanges in r²SCAN+rVV10 released this share of a whole cycle's measured heat, which includes the film's condensation: 72% for Al₂O₃. These checks, and any counts of repeated searches, are from calculations in our DFT code, another code. On our DFT code's structures for 81 cases, VASP's barriers and energies differed from that code's by a mean 0.016 eV in r²SCAN+rVV10 (1.4% of their mean size), by 0.009 eV or less in HSE06-D3(BJ) and RPBE (under 1%), and by 0.031 eV in rev-vdW-DF2 (3%). In the 38 quickest of 64 cases that were repeated whole, r²SCAN+rVV10's values differed by a median 0.013 eV (1%). But three of those searches ended with another path or site, and had values up to fourfold, or 1.5 eV, apart. RPBE has no dispersion term, so can put a state that dispersion binds, as it does a large adsorbed molecule, far too high. The methods' agreement is therefore also counted without it."}, {"for": ["OEt (monomer)", "OMe (monomer)"], "about": "Plane-wave PAW DFT on slabs in VASP 6.6.1, with no zero-point terms. A learned potential proposed the structures, r²SCAN+rVV10 converged them, and any other method is a single point on those. This sort of step missed our check against measurements. Against 4 measured apparent activation energies, of silanes with silica's OH and of water with Al–CH₃, with zero-point terms added, r²SCAN+rVV10 was off by 0.27 eV on average (31% of their mean size), and too low in 2. On the same structures the error was 0.26 eV (30%) in HSE06-D3(BJ), 0.28 eV (33%) in rev-vdW-DF2, 0.48 eV (56%) in RPBE. Of 5 differences over 0.3 eV between those cases, r²SCAN+rVV10 had the right sign in 3, and was off by 0.45 eV (55%) on average. One reference was measured in supercritical CO₂, and one is our slope through two measured rates. No barrier of a metal precursor, or on a nitride, was checked. As a rough test of energies, one molecule's ligand exchanges in r²SCAN+rVV10 released this share of a whole cycle's measured heat, which includes the film's condensation: 72% for Al₂O₃. These checks, and any counts of repeated searches, are from calculations in our DFT code, another code. On our DFT code's structures for 81 cases, VASP's barriers and energies differed from that code's by a mean 0.016 eV in r²SCAN+rVV10 (1.4% of their mean size), by 0.009 eV or less in HSE06-D3(BJ) and RPBE (under 1%), and by 0.031 eV in rev-vdW-DF2 (3%). In the 38 quickest of 64 cases that were repeated whole, r²SCAN+rVV10's values differed by a median 0.013 eV (1%). But three of those searches ended with another path or site, and had values up to fourfold, or 1.5 eV, apart. RPBE has no dispersion term, so can put a state that dispersion binds, as it does a large adsorbed molecule, far too high. The methods' agreement is therefore also counted without it. A value “on a cluster” is a hybrid's on the slab, corrected to the named method on a cluster that is cut from it, and so isn't independent of that hybrid's."}], "members": [{"member": "F (monomer)", "note": "No path was found."}, {"member": "OEt (monomer)", "note": "Its own record lists a doubt. Its largest rise ends at a product far above its lowest.", "r²SCAN+rVV10": 1.17, "HSE06-D3(BJ)": 1.01, "rev-vdW-DF2": 1.08, "RPBE": 0.49, "ωB97M-V on a cluster": 1.14}, {"member": "OMe (monomer)", "r²SCAN+rVV10": 1.07, "HSE06-D3(BJ)": 0.91, "rev-vdW-DF2": 0.96, "RPBE": 0.33, "ωB97M-V on a cluster": 1.04}], "agreement": {"margin": 0.03, "all methods but RPBE and ωB97M-V on a cluster": {"on_each_member's_sign": {"agree": 2, "disagree": 0}, "on_each_pair's_order": {"agree": 1, "disagree": 0}}, "all methods": {"on_each_member's_sign": {"agree": 2, "disagree": 0}, "on_each_pair's_order": {"agree": 1, "disagree": 0}}, "HSE06-D3(BJ) against r²SCAN+rVV10": {"on_each_member's_sign": {"agree": 2, "disagree": 0}, "on_each_pair's_order": {"agree": 1, "disagree": 0}, "mean_difference": -0.16, "mean_absolute_difference_as_percent_of_the_mean_size": 14.3, "mean_absolute_difference_in_changes_between_members_as_percent_of_their_mean_size": 0.0}, "rev-vdW-DF2 against r²SCAN+rVV10": {"on_each_member's_sign": {"agree": 2, "disagree": 0}, "on_each_pair's_order": {"agree": 1, "disagree": 0}, "mean_difference": -0.1, "mean_absolute_difference_as_percent_of_the_mean_size": 8.9, "mean_absolute_difference_in_changes_between_members_as_percent_of_their_mean_size": 20.0}, "RPBE against r²SCAN+rVV10": {"on_each_member's_sign": {"agree": 2, "disagree": 0}, "on_each_pair's_order": {"agree": 1, "disagree": 0}, "mean_difference": -0.71, "mean_absolute_difference_as_percent_of_the_mean_size": 63.4, "mean_absolute_difference_in_changes_between_members_as_percent_of_their_mean_size": 60.0}, "ωB97M-V on a cluster against r²SCAN+rVV10": {"on_each_member's_sign": {"agree": 2, "disagree": 0}, "on_each_pair's_order": {"agree": 1, "disagree": 0}, "mean_difference": -0.03, "mean_absolute_difference_as_percent_of_the_mean_size": 2.7, "mean_absolute_difference_in_changes_between_members_as_percent_of_their_mean_size": 0.0}}}, {"quantity": "the saddle's energy from the gas, in eV", "methods_and_checks": [{"for": ["F (monomer)"], "about": "Plane-wave PAW DFT on slabs in VASP 6.6.1, with no zero-point terms. A learned potential proposed the structures, r²SCAN+rVV10 converged them, and any other method is a single point on those. This sort of step missed our check against measurements. Against 4 measured apparent activation energies, of silanes with silica's OH and of water with Al–CH₃, with zero-point terms added, r²SCAN+rVV10 was off by 0.27 eV on average (31% of their mean size), and too low in 2. On the same structures the error was 0.26 eV (30%) in HSE06-D3(BJ), 0.28 eV (33%) in rev-vdW-DF2, 0.48 eV (56%) in RPBE. Of 5 differences over 0.3 eV between those cases, r²SCAN+rVV10 had the right sign in 3, and was off by 0.45 eV (55%) on average. One reference was measured in supercritical CO₂, and one is our slope through two measured rates. No barrier of a metal precursor, or on a nitride, was checked. As a rough test of energies, one molecule's ligand exchanges in r²SCAN+rVV10 released this share of a whole cycle's measured heat, which includes the film's condensation: 72% for Al₂O₃. These checks, and any counts of repeated searches, are from calculations in our DFT code, another code. On our DFT code's structures for 81 cases, VASP's barriers and energies differed from that code's by a mean 0.016 eV in r²SCAN+rVV10 (1.4% of their mean size), by 0.009 eV or less in HSE06-D3(BJ) and RPBE (under 1%), and by 0.031 eV in rev-vdW-DF2 (3%). In the 38 quickest of 64 cases that were repeated whole, r²SCAN+rVV10's values differed by a median 0.013 eV (1%). But three of those searches ended with another path or site, and had values up to fourfold, or 1.5 eV, apart. RPBE has no dispersion term, so can put a state that dispersion binds, as it does a large adsorbed molecule, far too high. The methods' agreement is therefore also counted without it."}, {"for": ["OEt (monomer)", "OMe (monomer)"], "about": "Plane-wave PAW DFT on slabs in VASP 6.6.1, with no zero-point terms. A learned potential proposed the structures, r²SCAN+rVV10 converged them, and any other method is a single point on those. This sort of step missed our check against measurements. Against 4 measured apparent activation energies, of silanes with silica's OH and of water with Al–CH₃, with zero-point terms added, r²SCAN+rVV10 was off by 0.27 eV on average (31% of their mean size), and too low in 2. On the same structures the error was 0.26 eV (30%) in HSE06-D3(BJ), 0.28 eV (33%) in rev-vdW-DF2, 0.48 eV (56%) in RPBE. Of 5 differences over 0.3 eV between those cases, r²SCAN+rVV10 had the right sign in 3, and was off by 0.45 eV (55%) on average. One reference was measured in supercritical CO₂, and one is our slope through two measured rates. No barrier of a metal precursor, or on a nitride, was checked. As a rough test of energies, one molecule's ligand exchanges in r²SCAN+rVV10 released this share of a whole cycle's measured heat, which includes the film's condensation: 72% for Al₂O₃. These checks, and any counts of repeated searches, are from calculations in our DFT code, another code. On our DFT code's structures for 81 cases, VASP's barriers and energies differed from that code's by a mean 0.016 eV in r²SCAN+rVV10 (1.4% of their mean size), by 0.009 eV or less in HSE06-D3(BJ) and RPBE (under 1%), and by 0.031 eV in rev-vdW-DF2 (3%). In the 38 quickest of 64 cases that were repeated whole, r²SCAN+rVV10's values differed by a median 0.013 eV (1%). But three of those searches ended with another path or site, and had values up to fourfold, or 1.5 eV, apart. RPBE has no dispersion term, so can put a state that dispersion binds, as it does a large adsorbed molecule, far too high. The methods' agreement is therefore also counted without it. A value “on a cluster” is a hybrid's on the slab, corrected to the named method on a cluster that is cut from it, and so isn't independent of that hybrid's."}], "members": [{"member": "F (monomer)", "note": "No path was found."}, {"member": "OEt (monomer)", "note": "Its own record lists a doubt. Its largest rise ends at a product far above its lowest.", "r²SCAN+rVV10": -1.66, "HSE06-D3(BJ)": -1.62, "rev-vdW-DF2": -1.51, "RPBE": 0.49, "ωB97M-V on a cluster": -1.63}, {"member": "OMe (monomer)", "r²SCAN+rVV10": -1.46, "HSE06-D3(BJ)": -1.37, "rev-vdW-DF2": -1.32, "RPBE": 0.33, "ωB97M-V on a cluster": -1.4}], "agreement": {"margin": 0.03, "all methods but RPBE and ωB97M-V on a cluster": {"on_each_member's_sign": {"agree": 2, "disagree": 0}, "on_each_pair's_order": {"agree": 1, "disagree": 0}}, "all methods": {"on_each_member's_sign": {"agree": 0, "disagree": 2}, "on_each_pair's_order": {"agree": 0, "disagree": 1}}, "HSE06-D3(BJ) against r²SCAN+rVV10": {"on_each_member's_sign": {"agree": 2, "disagree": 0}, "on_each_pair's_order": {"agree": 1, "disagree": 0}, "mean_difference": 0.065, "mean_absolute_difference_as_percent_of_the_mean_size": 4.2, "mean_absolute_difference_in_changes_between_members_as_percent_of_their_mean_size": 25.0}, "rev-vdW-DF2 against r²SCAN+rVV10": {"on_each_member's_sign": {"agree": 2, "disagree": 0}, "on_each_pair's_order": {"agree": 1, "disagree": 0}, "mean_difference": 0.145, "mean_absolute_difference_as_percent_of_the_mean_size": 9.3, "mean_absolute_difference_in_changes_between_members_as_percent_of_their_mean_size": 5.0}, "RPBE against r²SCAN+rVV10": {"on_each_member's_sign": {"agree": 0, "disagree": 2}, "on_each_pair's_order": {"agree": 0, "disagree": 1}, "mean_difference": 1.97, "mean_absolute_difference_as_percent_of_the_mean_size": 126.3, "mean_absolute_difference_in_changes_between_members_as_percent_of_their_mean_size": 180.0}, "ωB97M-V on a cluster against r²SCAN+rVV10": {"on_each_member's_sign": {"agree": 2, "disagree": 0}, "on_each_pair's_order": {"agree": 1, "disagree": 0}, "mean_difference": 0.045, "mean_absolute_difference_as_percent_of_the_mean_size": 2.9, "mean_absolute_difference_in_changes_between_members_as_percent_of_their_mean_size": 15.0}}}, {"quantity": "the adsorption energy, in eV", "methods_and_checks": [{"for": ["F (monomer)"], "about": "Plane-wave PAW DFT on slabs in VASP 6.6.1, with no zero-point terms. A learned potential proposed the structures, r²SCAN+rVV10 converged them, and any other method is a single point on those. This sort of step missed our check against measurements. Against 4 measured apparent activation energies, of silanes with silica's OH and of water with Al–CH₃, with zero-point terms added, r²SCAN+rVV10 was off by 0.27 eV on average (31% of their mean size), and too low in 2. On the same structures the error was 0.26 eV (30%) in HSE06-D3(BJ), 0.28 eV (33%) in rev-vdW-DF2, 0.48 eV (56%) in RPBE. Of 5 differences over 0.3 eV between those cases, r²SCAN+rVV10 had the right sign in 3, and was off by 0.45 eV (55%) on average. One reference was measured in supercritical CO₂, and one is our slope through two measured rates. No barrier of a metal precursor, or on a nitride, was checked. As a rough test of energies, one molecule's ligand exchanges in r²SCAN+rVV10 released this share of a whole cycle's measured heat, which includes the film's condensation: 72% for Al₂O₃. These checks, and any counts of repeated searches, are from calculations in our DFT code, another code. On our DFT code's structures for 81 cases, VASP's barriers and energies differed from that code's by a mean 0.016 eV in r²SCAN+rVV10 (1.4% of their mean size), by 0.009 eV or less in HSE06-D3(BJ) and RPBE (under 1%), and by 0.031 eV in rev-vdW-DF2 (3%). In the 38 quickest of 64 cases that were repeated whole, r²SCAN+rVV10's values differed by a median 0.013 eV (1%). But three of those searches ended with another path or site, and had values up to fourfold, or 1.5 eV, apart. RPBE has no dispersion term, so can put a state that dispersion binds, as it does a large adsorbed molecule, far too high. The methods' agreement is therefore also counted without it."}, {"for": ["OEt (monomer)", "OMe (monomer)"], "about": "Plane-wave PAW DFT on slabs in VASP 6.6.1, with no zero-point terms. A learned potential proposed the structures, r²SCAN+rVV10 converged them, and any other method is a single point on those. This sort of step missed our check against measurements. Against 4 measured apparent activation energies, of silanes with silica's OH and of water with Al–CH₃, with zero-point terms added, r²SCAN+rVV10 was off by 0.27 eV on average (31% of their mean size), and too low in 2. On the same structures the error was 0.26 eV (30%) in HSE06-D3(BJ), 0.28 eV (33%) in rev-vdW-DF2, 0.48 eV (56%) in RPBE. Of 5 differences over 0.3 eV between those cases, r²SCAN+rVV10 had the right sign in 3, and was off by 0.45 eV (55%) on average. One reference was measured in supercritical CO₂, and one is our slope through two measured rates. No barrier of a metal precursor, or on a nitride, was checked. As a rough test of energies, one molecule's ligand exchanges in r²SCAN+rVV10 released this share of a whole cycle's measured heat, which includes the film's condensation: 72% for Al₂O₃. These checks, and any counts of repeated searches, are from calculations in our DFT code, another code. On our DFT code's structures for 81 cases, VASP's barriers and energies differed from that code's by a mean 0.016 eV in r²SCAN+rVV10 (1.4% of their mean size), by 0.009 eV or less in HSE06-D3(BJ) and RPBE (under 1%), and by 0.031 eV in rev-vdW-DF2 (3%). In the 38 quickest of 64 cases that were repeated whole, r²SCAN+rVV10's values differed by a median 0.013 eV (1%). But three of those searches ended with another path or site, and had values up to fourfold, or 1.5 eV, apart. RPBE has no dispersion term, so can put a state that dispersion binds, as it does a large adsorbed molecule, far too high. The methods' agreement is therefore also counted without it. A value “on a cluster” is a hybrid's on the slab, corrected to the named method on a cluster that is cut from it, and so isn't independent of that hybrid's."}], "members": [{"member": "F (monomer)", "r²SCAN+rVV10": -1.38, "HSE06-D3(BJ)": -1.32, "rev-vdW-DF2": -1.18, "RPBE": -0.5}, {"member": "OEt (monomer)", "note": "Its own record lists a doubt. Its largest rise ends at a product far above its lowest.", "r²SCAN+rVV10": -1.67, "HSE06-D3(BJ)": -1.64, "rev-vdW-DF2": -1.51, "RPBE": 0.42, "ωB97M-V on a cluster": -1.69}, {"member": "OMe (monomer)", "r²SCAN+rVV10": -1.48, "HSE06-D3(BJ)": -1.41, "rev-vdW-DF2": -1.32, "RPBE": 0.24, "ωB97M-V on a cluster": -1.48}], "agreement": {"margin": 0.03, "all methods but RPBE and ωB97M-V on a cluster": {"on_each_member's_sign": {"agree": 3, "disagree": 0}, "on_each_pair's_order": {"agree": 3, "disagree": 0}}, "all methods": {"on_each_member's_sign": {"agree": 1, "disagree": 2}, "on_each_pair's_order": {"agree": 0, "disagree": 3}}, "HSE06-D3(BJ) against r²SCAN+rVV10": {"on_each_member's_sign": {"agree": 3, "disagree": 0}, "on_each_pair's_order": {"agree": 3, "disagree": 0}, "mean_difference": 0.0533, "mean_absolute_difference_as_percent_of_the_mean_size": 3.5, "mean_absolute_difference_in_changes_between_members_as_percent_of_their_mean_size": 13.8}, "rev-vdW-DF2 against r²SCAN+rVV10": {"on_each_member's_sign": {"agree": 3, "disagree": 0}, "on_each_pair's_order": {"agree": 3, "disagree": 0}, "mean_difference": 0.173, "mean_absolute_difference_as_percent_of_the_mean_size": 11.5, "mean_absolute_difference_in_changes_between_members_as_percent_of_their_mean_size": 13.8}, "RPBE against r²SCAN+rVV10": {"on_each_member's_sign": {"agree": 1, "disagree": 2}, "on_each_pair's_order": {"agree": 0, "disagree": 3}, "mean_difference": 1.56, "mean_absolute_difference_as_percent_of_the_mean_size": 103.5, "mean_absolute_difference_in_changes_between_members_as_percent_of_their_mean_size": 417.2}, "ωB97M-V on a cluster against r²SCAN+rVV10": {"on_each_member's_sign": {"agree": 2, "disagree": 0}, "on_each_pair's_order": {"agree": 1, "disagree": 0}, "mean_difference": -0.01, "mean_absolute_difference_as_percent_of_the_mean_size": 0.6, "mean_absolute_difference_in_changes_between_members_as_percent_of_their_mean_size": 10.5}}}, {"quantity": "the reaction energy, in eV", "methods_and_checks": [{"for": ["F (monomer)"], "about": "Plane-wave PAW DFT on slabs in VASP 6.6.1, with no zero-point terms. A learned potential proposed the structures, r²SCAN+rVV10 converged them, and any other method is a single point on those. This sort of step missed our check against measurements. Against 4 measured apparent activation energies, of silanes with silica's OH and of water with Al–CH₃, with zero-point terms added, r²SCAN+rVV10 was off by 0.27 eV on average (31% of their mean size), and too low in 2. On the same structures the error was 0.26 eV (30%) in HSE06-D3(BJ), 0.28 eV (33%) in rev-vdW-DF2, 0.48 eV (56%) in RPBE. Of 5 differences over 0.3 eV between those cases, r²SCAN+rVV10 had the right sign in 3, and was off by 0.45 eV (55%) on average. One reference was measured in supercritical CO₂, and one is our slope through two measured rates. No barrier of a metal precursor, or on a nitride, was checked. As a rough test of energies, one molecule's ligand exchanges in r²SCAN+rVV10 released this share of a whole cycle's measured heat, which includes the film's condensation: 72% for Al₂O₃. These checks, and any counts of repeated searches, are from calculations in our DFT code, another code. On our DFT code's structures for 81 cases, VASP's barriers and energies differed from that code's by a mean 0.016 eV in r²SCAN+rVV10 (1.4% of their mean size), by 0.009 eV or less in HSE06-D3(BJ) and RPBE (under 1%), and by 0.031 eV in rev-vdW-DF2 (3%). In the 38 quickest of 64 cases that were repeated whole, r²SCAN+rVV10's values differed by a median 0.013 eV (1%). But three of those searches ended with another path or site, and had values up to fourfold, or 1.5 eV, apart. RPBE has no dispersion term, so can put a state that dispersion binds, as it does a large adsorbed molecule, far too high. The methods' agreement is therefore also counted without it."}, {"for": ["OEt (monomer)", "OMe (monomer)"], "about": "Plane-wave PAW DFT on slabs in VASP 6.6.1, with no zero-point terms. A learned potential proposed the structures, r²SCAN+rVV10 converged them, and any other method is a single point on those. This sort of step missed our check against measurements. Against 4 measured apparent activation energies, of silanes with silica's OH and of water with Al–CH₃, with zero-point terms added, r²SCAN+rVV10 was off by 0.27 eV on average (31% of their mean size), and too low in 2. On the same structures the error was 0.26 eV (30%) in HSE06-D3(BJ), 0.28 eV (33%) in rev-vdW-DF2, 0.48 eV (56%) in RPBE. Of 5 differences over 0.3 eV between those cases, r²SCAN+rVV10 had the right sign in 3, and was off by 0.45 eV (55%) on average. One reference was measured in supercritical CO₂, and one is our slope through two measured rates. No barrier of a metal precursor, or on a nitride, was checked. As a rough test of energies, one molecule's ligand exchanges in r²SCAN+rVV10 released this share of a whole cycle's measured heat, which includes the film's condensation: 72% for Al₂O₃. These checks, and any counts of repeated searches, are from calculations in our DFT code, another code. On our DFT code's structures for 81 cases, VASP's barriers and energies differed from that code's by a mean 0.016 eV in r²SCAN+rVV10 (1.4% of their mean size), by 0.009 eV or less in HSE06-D3(BJ) and RPBE (under 1%), and by 0.031 eV in rev-vdW-DF2 (3%). In the 38 quickest of 64 cases that were repeated whole, r²SCAN+rVV10's values differed by a median 0.013 eV (1%). But three of those searches ended with another path or site, and had values up to fourfold, or 1.5 eV, apart. RPBE has no dispersion term, so can put a state that dispersion binds, as it does a large adsorbed molecule, far too high. The methods' agreement is therefore also counted without it. A value “on a cluster” is a hybrid's on the slab, corrected to the named method on a cluster that is cut from it, and so isn't independent of that hybrid's."}], "members": [{"member": "F (monomer)", "r²SCAN+rVV10": -0.75, "HSE06-D3(BJ)": -0.81, "rev-vdW-DF2": -0.6, "RPBE": -0.02}, {"member": "OEt (monomer)", "note": "Its own record lists a doubt. In RPBE another of its products lies lower. Its largest rise ends at a product far above its lowest.", "r²SCAN+rVV10": -1.46, "HSE06-D3(BJ)": -1.49, "rev-vdW-DF2": -1.28, "RPBE": 0.1}, {"member": "OMe (monomer)", "note": "In RPBE another of its products lies lower.", "r²SCAN+rVV10": -1.25, "HSE06-D3(BJ)": -1.27, "rev-vdW-DF2": -1.1, "RPBE": -0.08}], "agreement": {"margin": 0.03, "all methods but RPBE": {"on_each_member's_sign": {"agree": 3, "disagree": 0}, "on_each_pair's_order": {"agree": 3, "disagree": 0}}, "all methods": {"on_each_member's_sign": {"agree": 1, "disagree": 1, "too_close_to_tell": 1}, "on_each_pair's_order": {"agree": 1, "disagree": 2}}, "HSE06-D3(BJ) against r²SCAN+rVV10": {"on_each_member's_sign": {"agree": 3, "disagree": 0}, "on_each_pair's_order": {"agree": 3, "disagree": 0}, "mean_difference": -0.0367, "mean_absolute_difference_as_percent_of_the_mean_size": 3.2, "mean_absolute_difference_in_changes_between_members_as_percent_of_their_mean_size": 5.6}, "rev-vdW-DF2 against r²SCAN+rVV10": {"on_each_member's_sign": {"agree": 3, "disagree": 0}, "on_each_pair's_order": {"agree": 3, "disagree": 0}, "mean_difference": 0.16, "mean_absolute_difference_as_percent_of_the_mean_size": 13.9, "mean_absolute_difference_in_changes_between_members_as_percent_of_their_mean_size": 4.2}, "RPBE against r²SCAN+rVV10": {"on_each_member's_sign": {"agree": 1, "disagree": 1, "too_close_to_tell": 1}, "on_each_pair's_order": {"agree": 1, "disagree": 2}, "mean_difference": 1.15, "mean_absolute_difference_as_percent_of_the_mean_size": 100.0, "mean_absolute_difference_in_changes_between_members_as_percent_of_their_mean_size": 116.9}}}]}